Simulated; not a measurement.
{"formula": "TiCuAu2", "space_group": "Pmmn", "property": "Mössbauer parameters", "of": {"nucleus": "197Au"}, "method": {"name": "r²SCAN", "program": "dft", "known_error": "Those of linear gold(I) were 11 to 38% too small, and those of square-planar gold(III) up to 1.9 mm/s off, most of all where the measured one is near zero."}, "notes": ["Spin–orbit coupling is left out, which can move the gradients at and beside Au. In our tests it moved some heavy elements' by next to nothing, and Bi's in Bi₂Se₃ by over half.", "The line was fitted to shifts from −1.47 to +2.45 mm/s, so one outside that range may be further off."], "structure": {"origin_choice": 2, "cell": {"a": 4.565, "b": 5.88, "c": 4.633}, "sites": [["Ti", "2a", 0.25, 0.25, 0.1713], ["Cu", "2b", 0.25, 0.75, 0.1793], ["Au", "4e", 0.25, 0.5034, 0.6873]], "relaxed_in": "r²SCAN", "starting_structure": "a calculated one from the Alexandria database"}, "values": {"sites": {"Au": {"isomer_shift_mm_per_s": null, "quadrupole_splitting_mm_per_s": 0.68, "Vzz_1e21_V_per_m2": 6.42, "asymmetry": 0.1, "Vzz_axis": "at 23° to its shortest bond (to Ti)"}}}, "ground_state": {"method": "r²SCAN", "program": "dft", "energy_above_hull_meV_per_atom": 60, "magnetic_order": "none"}, "notes_on_the_results": {"notes": ["The parameters are for atoms at rest. Velocities are for the γ ray of 77.3 keV. The splitting has the sign of eQVzz, for the ground level's tabulated quadrupole moment Q of +547 mb (Stone, IAEA, INDC(NDS)-0833, 2021).", "At Au the isomer shift comes out as +4.03 mm/s.", "By Löwdin's projections in the DFT code, Au's d orbitals hold 9.62 electrons, and dxy + dx²−y² − (dxz + dyz)/2 − dz² is −0.02, with z along the axis of Vzz. These counts move charge from anions to cations, so they compare only between sites with like neighbours, and to about 0.03 electron. A positive imbalance makes Vzz more positive, but uneven p orbitals, which aren't counted, often outweigh it.", "The isomer shift is against a source in Pt, from the density at the nucleus by a straight line that is fitted to the measured shifts of 12 sites. It misses those by nearly a fifth of their range, so the shift isn't given as a value."]}, "run_times": {"this_property": ["r²SCAN single point with electric field gradients (8 atoms, 3,120 k-points): 92 s on 4 vCPUs (Intel Xeon).", "r²SCAN single point with electric field gradients on a coarser k-mesh as a check (8 atoms, 1,512 k-points): 98 s on 4 vCPUs (Intel Xeon).", "r²SCAN single point (8 atoms, 756 k-points): 47 s on 4 vCPUs (Intel Xeon).", "Together these used 16 vCPU-minutes."]}}